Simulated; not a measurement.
{"reaction": "RuCpEt(CO)2 + NH3 → RuCp(NH2)(CO)2 + C2H6", "what": "Exchange of Et in dicarbonyl(cyclopentadienyl)(ethyl)ruthenium with NH3, in the gas", "ligands": {"Cp": "cyclopentadienyl", "Et": "ethyl", "CO": "carbonyl", "NH2": "amido"}, "about": "Each species is calculated as one uncharged molecule in vacuum, in its lowest form found, whatever its form in a real solid, liquid or vapour. Molecules are chosen to fill series, and some have never been made.", "series": ["Exchange of Et in RuCpEt(CO)2 with a co-reactant, in the gas"], "method": {"program": "The DFT code, in Gaussian basis sets, with all electrons and scalar relativity (X2C).", "structures": "Shapes, conformers and spins were searched with the learned potential OrbMol-v2. The lowest few of each spin were then relaxed in PBE0-D3(BJ), which also gave the harmonic vibrations. That used x2c-TZVPPall on C and H, and the energies' basis on other atoms.", "energies": "Single points on those structures, each with a search for lower electronic states, in x2c-TZVPPall (quadruple zeta from K on) with added diffuse functions, and with no counterpoise correction. Open shells are unrestricted, and so is a singlet where that lowers it. Each species has the spin that is lowest in ωB97M-V, which is the main method. ωB97M(2) is a double hybrid. Its second-order term can fail badly for a partly filled d shell, above all in the first row.", "CCSD(T)": "On restricted Hartree–Fock orbitals, in x2c-TZVPPall, plus MP2's change on going to x2c-QZVPPall with added diffuse functions. Hf to Hg instead have cc-pwCVTZ-PP and cc-pwCVQZ-PP, with core potentials. The valence is correlated, with any shells just under it, and the rest is frozen. It isn't extrapolated to a complete basis.", "thermal_terms": "An ideal gas at 1 bar, of rigid rotors with PBE0-D3(BJ)'s unscaled harmonic vibrations. The entropy of modes under about 100 cm⁻¹ is damped by Grimme's formula. Only one conformer counts, so entropies and free energies of floppy molecules are rough. All the methods share these terms, and the spin–orbit shift.", "charges_and_bond_orders": "Intrinsic charges and spin populations come from the DFT code's own form of intrinsic atomic orbitals, and bond orders are Wiberg–Mayer indices in similar orbitals.", "spin_orbit_coupling": "Its shift is that of self-consistent two-component PBE0, in a triple-zeta basis with spin–orbit core potentials on heavy atoms. A light degenerate radical has its first-order lowering instead, and a free F, Cl or Br atom has its hydride's shift plus that lowering (an atom's from the DFT code's built-in PBE atom)."}, "check_against_measurements": "This reaction counts as unchecked, as the check had too few cases like it. On 30 measured exchange enthalpies (nearly all the mean, per ligand, of replacing all of a centre's halides, methyls or hydrides with HF or water), ωB97M-V is off by a mean of 5 kJ/mol (11%), and passes the marks that were set beforehand.", "check_of_the_search": "Of 139 random reactions that were searched again, with 2.5 times the effort and other random starts, 0 of 263 species and 2 of 32 saddles came out over 4 kJ/mol lower. The largest fall in a barrier was 41 kJ/mol (13%). The reaction enthalpies moved by a mean of 0.1 kJ/mol (0.04%). That leaves out 1 whose repeat hadn't ended.", "products_less_reactants": {"enthalpy_at_298_K_kJ_per_mol": {"ωB97M-V": 28.1, "PBE0-D3(BJ)": 27.9, "r²SCAN-D4": 21.3, "ωB97M(2)": 28.6, "CCSD(T)": 30.2}, "agreement": "The 5 values agree on its sign. They span 9 kJ/mol, or 31% of ωB97M-V's.", "its_parts_kJ_per_mol": {"ωB97M-V electronic energy": 28.5, "spin–orbit shift": -0.1, "PBE0-D3(BJ) zero-point energy": 0.9, "heating to 298 K": -1.2}, "PBE0-D3(BJ)_entropy_at_298_K_J_per_mol_K": 12, "ωB97M-V_Gibbs_energy_at_1_bar_kJ_per_mol": {"298 K": 25, "500 K": 23, "700 K": 21}, "D3(BJ)_dispersion's_part_of_PBE0's_value_kJ_per_mol": 7.8}, "barrier": {"path": "One step, in the reactant's spin, in which one molecule of the co-reactant binds to the centre, and passes a hydrogen to the leaving ligand's donor atom. No other mechanism was searched, and one may be faster. Any complex of the two reactants isn't calculated here. Where a Lewis acid meets a base such as NH3 or H2O, the barrier from their complex can be higher by 100 kJ/mol or more.", "search": "It's the lowest found in 24 tries with the learned potential OrbMol-v2, refined in PBE0-D3(BJ). Only the potential's own saddle, which lies close by, was followed downhill to both sides.", "check_against_measurements": "This kind of step is unchecked, as the check had no such case. A check on 9 measured activation energies (of β-hydride elimination from alkyls of B, Al and Ga, and of the decay of SiH4, Si2H6 and GeH4) missed its marks, as only 5 gave a saddle in PBE0. With ωB97M-V added for such saddles, 9 of the same cases give one, and ωB97M-V is off by a mean of 10 kJ/mol (6.3%), and most on Si2H6, whose saddle lies under its products. Its changes between like molecules are 83% off, and too few are clear for a verdict.", "from_the_separate_reactants_to_the_saddle_without_tunnelling": {"enthalpy_at_298_K_kJ_per_mol": {"ωB97M-V": 253.9, "PBE0-D3(BJ)": 228.2, "r²SCAN-D4": 210.7, "ωB97M(2)": 254.9, "CCSD(T)": 251.0}, "agreement": "The 5 values agree on its sign. They span 44 kJ/mol, or 17% of ωB97M-V's.", "its_parts_kJ_per_mol": {"ωB97M-V electronic energy": 266.7, "spin–orbit shift": -0.2, "PBE0-D3(BJ) zero-point energy": -10.0, "heating to 298 K": -2.5}, "PBE0-D3(BJ)_entropy_at_298_K_J_per_mol_K": -142, "ωB97M-V_Gibbs_energy_at_1_bar_kJ_per_mol": {"298 K": 296, "500 K": 326, "700 K": 355}, "D3(BJ)_dispersion's_part_of_PBE0's_value_kJ_per_mol": -11.7}, "saddle_in_PBE0-D3(BJ)": {"imaginary_wavenumber_cm⁻¹": 1109, "breaking": [{"bond": "N–H", "length_Å": 1.441, "order": 0.32}, {"bond": "Ru–C", "length_Å": 2.396, "order": 0.28}], "forming": [{"bond": "C–H", "length_Å": 1.291, "order": 0.51}, {"bond": "Ru–N", "length_Å": 2.105, "order": 0.47}], "moving_hydrogen's_intrinsic_charge_e": 0.23, "centre's_intrinsic_charge_e": 0.72, "atoms_Å": "Ru 0.000 0.000 0.000; C 0.204 1.284 1.813; C -1.174 1.502 1.439; C -1.963 0.703 2.260; C -1.132 0.057 3.220; C 0.169 0.411 2.959; H 0.992 2.009 1.662; H -1.541 2.265 0.768; H -3.036 0.595 2.182; H -1.468 -0.636 3.977; H 1.044 0.052 3.482; C -0.152 -2.435 -2.448; C -0.904 -1.275 -1.816; H 0.913 -2.214 -2.540; H -0.249 -3.344 -1.851; H -0.529 -2.656 -3.450; H -0.733 -0.353 -2.369; H -1.988 -1.428 -1.839; C 0.389 1.532 -1.021; O 0.643 2.452 -1.648; C 1.690 -0.610 -0.265; O 2.773 -0.969 -0.366; N -0.641 -1.819 0.843; H -0.855 -1.564 -0.559; H -1.226 -1.673 1.655; H 0.083 -2.483 1.074"}}, "rates": {"method": "Transition-state theory for this one path, with no tunnelling or recrossing, for a free precursor molecule in 100 Pa of the co-reactant. It's capped where the step or its reverse would outrun the collisions of hard spheres 5 Å across. Where the two bind by over about 90 kJ/mol, most of the precursor can be held as their complex, and reacts more slowly than this. It's the forward rate alone, in the high-pressure limit, so a small molecule at a reactor's pressure can be far slower, and a surface far faster. The rates aren't checked against measurements, and an error of 10 kJ/mol changes one 8-fold at 300 °C. The methods share their entropies, whose error can be tenfold too, and isn't in the spread.", "200 °C": {"log10_of_the_rate_per_s": {"ωB97M-V": -25.6, "PBE0-D3(BJ)": -22.7, "r²SCAN-D4": -20.8, "ωB97M(2)": -25.7, "CCSD(T)": -25.2}, "spread_across_methods_in_powers_of_ten": 4.9, "in_ωB97M-V": {"set_by": "the saddle", "ΔH_kJ_per_mol": 255, "log10_of_the_prefactor_of_exp(−ΔH/RT)_per_s": 2.6}}, "300 °C": {"log10_of_the_rate_per_s": {"ωB97M-V": -20.6, "PBE0-D3(BJ)": -18.3, "r²SCAN-D4": -16.7, "ωB97M(2)": -20.7, "CCSD(T)": -20.3}, "spread_across_methods_in_powers_of_ten": 4.0, "in_ωB97M-V": {"set_by": "the saddle", "ΔH_kJ_per_mol": 257, "log10_of_the_prefactor_of_exp(−ΔH/RT)_per_s": 2.8}}, "400 °C": {"log10_of_the_rate_per_s": {"ωB97M-V": -17.1, "PBE0-D3(BJ)": -15.1, "r²SCAN-D4": -13.8, "ωB97M(2)": -17.2, "CCSD(T)": -16.9}, "spread_across_methods_in_powers_of_ten": 3.4, "in_ωB97M-V": {"set_by": "the saddle", "ΔH_kJ_per_mol": 258, "log10_of_the_prefactor_of_exp(−ΔH/RT)_per_s": 2.9}}}, "species": [{"species": "RuCpEt(CO)2", "name": "dicarbonyl(cyclopentadienyl)(ethyl)ruthenium", "formula": "C9H10O2Ru", "spin": "singlet", "spins_tried": ["singlet", "triplet", "quintet"], "starts_relaxed": {"by the learned potential": 46, "by DFT, until clearly higher": 8}, "in_PBE0-D3(BJ)": {"bonds_to_the_centre": [{"ligand": "Cp", "count": 1, "binds": "by 5 of its 5 possible donor atoms", "distances_Å": {"Ru–C": [2.265, 2.267, 2.27, 2.273, 2.274]}, "sum_of_those_bonds'_orders": 1.09, "ligand's_intrinsic_charge_e": -0.31}, {"ligand": "Et", "count": 1, "distances_Å": {"Ru–C": 2.145}, "bond_order": 0.7, "relaxed_force_constant_N_per_m": 186, "ligand's_intrinsic_charge_e": -0.2}, {"ligand": "CO", "count": 2, "distances_Å": {"Ru–C": 1.85}, "bond_order": 1.09, "relaxed_force_constant_N_per_m": 352, "ligand's_intrinsic_charge_e": -0.07}], "angles_degrees": {"C–Ru–C": [87, 90], "C–Ru–Cp": [120, 130]}, "centre's_charge_e": {"intrinsic": 0.64, "Bader": 0.78}, "dipole_moment_D": 3.17, "highest_filled_level_eV": -6.56, "orbital_gap_eV": 5.87, "zero_point_energy_kJ_per_mol": 440.9, "entropy_at_298_K_J_per_mol_K": 464, "strongest_harmonic_infrared_bands_[cm⁻¹,km/mol]": [[601, 57], [824, 68], [2063, 937], [2117, 788], [3019, 50]], "atoms_Å": "Ru 0.000 0.000 0.000; C 1.289 1.782 0.540; C 2.094 0.604 0.635; C 1.554 -0.217 1.645; C 0.407 0.445 2.186; C 0.264 1.679 1.510; H 1.455 2.615 -0.124; H 2.965 0.384 0.038; H 1.936 -1.176 1.956; H -0.217 0.083 2.987; H -0.519 2.401 1.679; C -1.895 2.151 -1.152; C -1.936 0.813 -0.439; H -2.905 2.552 -1.292; H -1.441 2.069 -2.142; H -1.324 2.900 -0.599; H -2.527 0.107 -1.023; H -2.433 0.908 0.530; C 0.215 -0.192 -1.828; O 0.358 -0.303 -2.958; C -0.833 -1.652 0.067; O -1.346 -2.674 0.124"}}, {"species": "NH3", "name": "ammonia", "formula": "H3N", "smiles": "N", "spin": "singlet"}, {"species": "RuCp(NH2)(CO)2", "name": "amidodicarbonyl(cyclopentadienyl)ruthenium", "formula": "C7H7NO2Ru", "spin": "singlet", "spins_tried": ["singlet", "triplet", "quintet"], "starts_relaxed": {"by the learned potential": 46, "by DFT, until clearly higher": 7}, "in_PBE0-D3(BJ)": {"bonds_to_the_centre": [{"ligand": "Cp", "count": 1, "binds": "by 5 of its 5 possible donor atoms", "distances_Å": {"Ru–C": [2.246, 2.246, 2.27, 2.274, 2.293]}, "sum_of_those_bonds'_orders": 1.16, "ligand's_intrinsic_charge_e": -0.25}, {"ligand": "NH2", "count": 1, "distances_Å": {"Ru–N": 2.084}, "bond_order": 0.69, "relaxed_force_constant_N_per_m": 200, "ligand's_intrinsic_charge_e": -0.37}, {"ligand": "CO", "count": 2, "distances_Å": {"Ru–C": 1.852}, "bond_order": 1.09, "relaxed_force_constant_N_per_m": 328, "ligand's_intrinsic_charge_e": -0.06}], "angles_degrees": {"C–Ru–C": [90], "C–Ru–Cp": [128], "C–Ru–N": [91, 92], "Cp–Ru–N": [117]}, "centre's_charge_e": {"intrinsic": 0.73, "Bader": 0.91}, "dipole_moment_D": 2.81, "highest_filled_level_eV": -6.04, "orbital_gap_eV": 5.21, "zero_point_energy_kJ_per_mol": 336.3, "entropy_at_298_K_J_per_mol_K": 440, "strongest_harmonic_infrared_bands_[cm⁻¹,km/mol]": [[550, 39], [819, 51], [837, 38], [2070, 952], [2124, 778]], "atoms_Å": "Ru 0.000 0.000 0.000; C -1.310 -1.747 0.634; C -1.752 -0.613 1.348; C -2.200 0.360 0.427; C -2.054 -0.189 -0.887; C -1.506 -1.483 -0.761; H -0.918 -2.655 1.062; H -1.653 -0.468 2.411; H -2.606 1.329 0.672; H -2.326 0.296 -1.812; H -1.286 -2.160 -1.571; N 0.945 0.562 1.771; H 1.876 0.163 1.824; H 1.111 1.562 1.774; C 0.523 1.561 -0.848; O 0.822 2.524 -1.387; C 1.539 -0.832 -0.611; O 2.471 -1.365 -1.004"}}, {"species": "C2H6", "name": "ethane", "formula": "C2H6", "smiles": "CC", "spin": "singlet"}], "run_times": ["search over shapes, conformers and spins, with the learned potential OrbMol-v2, 4 runs (4 to 22 atoms): 11 to 222 s each on 4 vCPUs (AMD EPYC, Intel Xeon).", "PBE0-D3(BJ) relaxations and vibrations, in the DFT code (22 atoms): 647 s on 16 vCPUs (AMD EPYC).", "single points in four functionals, with PBE0's charges and bond orders, in the DFT code, 2 runs (22 to 26 atoms): 121 to 245 s each on 16 vCPUs (AMD EPYC).", "PBE0-D3(BJ) relaxations and vibrations, in the DFT code, 2 runs (4 to 8 atoms): 7 to 12 s each on 4 vCPUs (AMD EPYC).", "single points in four functionals, with PBE0's charges and bond orders, in the DFT code, 2 runs (4 to 8 atoms): 15 to 19 s each on 4 vCPUs (AMD EPYC).", "PBE0-D3(BJ) relaxations and vibrations, in the DFT code (18 atoms): 786 s on 8 vCPUs (AMD EPYC).", "single points in four functionals, with PBE0's charges and bond orders, in the DFT code (18 atoms): 163 s on 8 vCPUs (AMD EPYC).", "PBE0 single points without and with spin–orbit coupling, in the DFT code, 3 runs (18 to 26 atoms): 15 to 23 s each on 8 vCPUs (AMD EPYC).", "CCSD(T) in a triple-zeta basis, and MP2 in a quadruple-zeta one, in the DFT code, 2 runs (22 to 26 atoms): 37 to 62 s each on one H200.", "PBE0 single points without and with spin–orbit coupling, in the DFT code, 2 runs (4 to 8 atoms): 3 to 5 s each on 4 vCPUs (AMD EPYC).", "CCSD(T) in a triple-zeta basis, and MP2 in a quadruple-zeta one, in the DFT code, 2 runs (4 to 8 atoms): 3 to 8 s each on 4 vCPUs (AMD EPYC).", "CCSD(T) in a triple-zeta basis, and MP2 in a quadruple-zeta one, in the DFT code (18 atoms): 474 s on 32 vCPUs (AMD EPYC).", "search for the saddle point, with the learned potential OrbMol-v2 (26 atoms): 392 s on 4 vCPUs (Intel Xeon).", "PBE0-D3(BJ) saddle search and vibrations, in the DFT code (26 atoms): 192 s on 16 vCPUs (AMD EPYC)."]}